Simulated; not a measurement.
{"formula": "Ba2SnSb2", "space_group": "Cmc2_1", "property": "piezoelectric response", "method": {"name": "r²SCAN+rVV10, from the Berry phases and stresses of strained cells, the Born charges and the vibrations at Γ, at 0 K, with the response to a field in r²SCAN", "program": "dft", "known_error": "In our tests of r²SCAN on three crystals like wurtzite, d₃₃ was 2 to 20% from the measured one, and a soft crystal's coefficients, or those whose electrons' and atoms' parts largely cancel, can be much further off."}, "notes": ["The coefficients are the independent ones of one domain, in Voigt's notation, with x along a and y in the plane of a and b. e is for a held strain, and d for a free crystal. Both change sign in the inverted crystal.", "The values leave out spin–orbit coupling."], "caution": "The crystal's structure or ground state is in some doubt; see the notes after the results.", "values": {"largest_longitudinal_e_C_per_m2": 0.28, "largest_longitudinal_d_pC_per_N": 7.5, "largest_shear_d_pC_per_N": 20.8, "size_of_hydrostatic_d_pC_per_N": 1.0, "largest_longitudinal_g_mV_m_per_N": 46.6, "largest_thickness_coupling_k2_percent": 1.0, "largest_shear_thickness_coupling_k2_percent": 3.3, "largest_clamped_film_e31f_C_per_m2": 0.4, "largest_harvesting_figure_GPa": 0.95, "e_C_per_m2": {"e15": -0.27, "e24": -0.28, "e31": -0.24, "e32": -0.08, "e33": 0.28}, "d_pC_per_N": {"d15": -15.8, "d24": -20.8, "d31": -5.2, "d32": -1.3, "d33": 7.5}, "elastic_constants_GPa": {"C11": 61.3, "C12": 27.7, "C13": 15.5, "C22": 55.2, "C23": 17.6, "C33": 51.2, "C44": 13.7, "C55": 17.4, "C66": 16.8}}, "structure": {"cell": {"a": 4.597, "b": 22.332, "c": 7.39}, "sites": [["Ba", "4a", 0, 0.033, 0], ["Ba", "4a", 0, 0.1961, 0.3163], ["Sn", "4a", 0, 0.3924, 0.2031], ["Sb", "4a", 0, 0.1843, 0.7979], ["Sb", "4a", 0, 0.4197, 0.8265]], "relaxed_in": "r²SCAN+rVV10", "starting_structure": "a calculated one from the Alexandria database"}, "ground_state": {"method": "r²SCAN+rVV10", "program": "dft", "energy_above_hull_meV_per_atom": 3, "magnetic_order": "none"}, "notes_on_the_results": {"notes": ["The longitudinal e is largest in size along c, at +0.28 C/m². Of that, +0.28 comes from the electrons with the atoms held, and 0.00 from the atoms' shifts.", "A plate's most nearly longitudinal thickness vibration has a coupling k² of up to 1.0%, with the plate's normal along c. Along it, the static permittivity with the cell held is 17.7, and the stiffness against stretching is 51 GPa. A shear thickness vibration's k² is up to 3.3%, with the normal along b. Its motion is along (x, y, z) = (0.00, 0.00, 1.00), with an e of 0.28 C/m² in size and a stiffness at zero field of 13.7 GPa. The static permittivity along that normal is 19.4.", "In a film that its substrate holds in the plane, the transverse coefficient e₃₁,f, which is the charge on its faces for a stretch in the plane, is up to 0.40 C/m² in size, with the film's normal along (x, y, z) = (0.00, 0.86, 0.52). With that normal, e₃₁,f is +0.40 C/m² for a stretch along (x, y, z) = (0.00, −0.52, 0.86), against −0.03 for one across that. Of the +0.40, +0.15 comes from the electrons with the atoms held, and +0.25 from the atoms' shifts, to which the vibration at 61 cm⁻¹ (47% Sb, 38% Ba and 16% Sn, by kinetic energy) gives +0.13. The harvesting figure e₃₁,f²/ε is up to 0.95 GPa, with the normal along (x, y, z) = (0.00, 0.85, 0.52), where the film's relative permittivity is 19.0.", "In size, the largest longitudinal d is 7.5 pC/N, along c. The largest voltage coefficient g of a plate with electrodes on its faces, which is d over the free crystal's permittivity, both along its normal, is 46.6 mV m/N, along c. The largest shear coefficient of any cut is 20.8 pC/N in size, with the field along b, and the shear in a plane that contains the field. The hydrostatic coefficient, which is the polarisation that an equal pressure on all sides gives, is 1.0 pC/N in size. For a field along the polar axis, in whichever sense gives the larger result, the least of the three principal strain coefficients is −5.2 pC/N.", "The remaining notes are on the crystal's structure and ground state.", "In r²SCAN+rVV10, a gap as narrow as this crystal's is often half the real one, or less."]}, "run_times": {"this_property": ["r²SCAN+rVV10 finite-difference Γ-point phonons with their ground state (10 atoms, 135 k-points): 3.1 min on 16 vCPUs (AMD EPYC).", "r²SCAN DFPT permittivity and Born charges with their ground state (10 atoms, 135 k-points, 600-point k-mesh for the density and further k-points of its own for the field's response): 6.0 min on 16 vCPUs (Intel Xeon).", "r²SCAN+rVV10 single point with Berry-phase polarisation, 7 runs (10 atoms, 600 k-points): 31 to 77 s each on 16 vCPUs, summing to 5.7 min.", "Together these used 3.9 vCPU-hours."]}}